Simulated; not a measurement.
{"series": "The residual resistivity of Al3Lu (L12) as it loses its order", "what_changes": "the long-range chemical order, and lastly the lattice", "about": "These values are gathered from the members' own records, and the series may have further members that aren't given here. A pair of members is compared in the methods that have both. The methods disagree on it if two put it in opposite orders, each by more than any stated margin, and it's otherwise too close to tell if one is within that margin. Signs are counted likewise. A percentage is null where the mean size is within the margin. Agreement between methods doesn't show that they're right.", "quantities": [{"quantity": "the residual resistivity, in µΩ·cm", "methods_and_checks": [{"for": ["an order of 0.74", "an order of 0.00"], "about": "The Kubo–Greenwood formula on plane-wave DFT in VASP, with our own extrapolation from an added scattering rate η to none, in three random supercells of about 200 sites, with their atoms at rest after relaxations by a learned potential and then PBEsol. The cells' scatter leaves a value unsure by several per cent or more, in all the methods alike, so close members' order is unsure. We didn't calculate whether a crystal would hold so much disorder. We compared about 680 of our results with about 3 defects for each 100 sites, in PBEsol, with the dilute limit by another method and program, which they needn't match exactly. In hosts with ample carriers, about 530 defects with no spin gave a median of 0.99 times that limit, with four fifths between 0.78 and 1.22 times, and all between 0.3 and 2.5. Another 70 weak scatterers, whose limit is under 5 µΩ·cm, gave 0.8 to 2.3 times, and 34 that were run with spin 0.2 to 1.9. In semimetals and other hosts with few carriers, 46 gave 0.1 to 3.3 times. That leaves out the cases that we call unresolved and ten whose guests lay in another place, and no larger amount was compared. The functionals share these errors, so their spread is no bound on them. This method narrowly passed its lab check on crystals. r²SCAN (or PBEsol, for three with moments) was off by a factor of 1.32 on average, where our limit for passing is 1.35, against the measured residual resistivities of 21 crystals with 2 to 26% of vacancies or solutes. It gave 0.6 to 1.3 times the measured value, but 3.5 times for one nitride whose perfect crystal is unstable. It put in the right order all ten pairs that differ only in amount, and whose measured values differ by over 20%. None had interstitials or exchanged atoms, and none was of NiAl, TiN, Ru, Mo, Rh or Ir."}, {"for": ["amorphous"], "about": "The Kubo–Greenwood formula on plane-wave DFT in VASP, with our own extrapolation from an added scattering rate η to none, in three glasses of about 140 atoms that a learned potential quenched, with their atoms at rest after relaxations by a learned potential and then PBEsol. The cells' scatter leaves a value unsure by several per cent or more, in all the methods alike, so close members' order is unsure. We haven't tested the size of the glass's cell, or the speed of its quench. This method missed its lab check on glasses. r²SCAN (or PBEsol, for one with moments) was off by a factor of 1.5 on average, where our limit for passing is 1.35, against the measured resistivities of 14 amorphous alloys of transition metals with Si, Al or N. It was too low for 12 of them, and sevenfold too low for the richest in Si. It also put two of Ti with Si in the wrong order, among three pairs that differ only in composition. All were of two elements, only one had N, and none had Cu, Ru, Rh, Ir, B, C, O or two transition metals."}], "members": [{"member": "an order of 0.74", "r²SCAN": 81.4, "PBEsol": 80.9, "LDA": 82.6}, {"member": "an order of 0.00", "note": "In the relaxation up to 86% of a cell's atoms on sites moved by over 0.6 Å, so the lattice has partly rebuilt itself, and the name says only how it began. A cell changed its shape by 11%, which a film's surroundings might not allow.", "r²SCAN": 107.0, "PBEsol": 102.0, "LDA": 103.0}, {"member": "amorphous", "r²SCAN": 110.0, "PBEsol": 105.0, "LDA": 106.0}], "agreement": {"margin": 2.0, "all methods": {"on_each_member's_sign": {"agree": 3, "disagree": 0}, "on_each_pair's_order": {"agree": 3, "disagree": 0}}, "PBEsol against r²SCAN": {"on_each_member's_sign": {"agree": 3, "disagree": 0}, "on_each_pair's_order": {"agree": 3, "disagree": 0}, "mean_difference": -3.5, "mean_absolute_difference_as_percent_of_the_mean_size": 3.5, "mean_absolute_difference_in_changes_between_members_as_percent_of_their_mean_size": 15.7}, "LDA against r²SCAN": {"on_each_member's_sign": {"agree": 3, "disagree": 0}, "on_each_pair's_order": {"agree": 3, "disagree": 0}, "mean_difference": -2.27, "mean_absolute_difference_as_percent_of_the_mean_size": 3.1, "mean_absolute_difference_in_changes_between_members_as_percent_of_their_mean_size": 18.2}}}]}